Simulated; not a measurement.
{"formula": "CdP2", "space_group": "Pna2_1", "property": "spin–orbit splittings at the band edges", "method": {"name": "r²SCAN with spin–orbit coupling", "program": "dft", "known_error": "In our tests on 11 semiconductors with no atom heavier than tellurium, r²SCAN's split-off energies were typically 5% under the measured ones (in Carrier and Wei, arXiv:cond-mat/0403409), while its gaps are usually too narrow, and its spin splittings have had only one test against measurement (Sakano et al., arXiv:1205.3005)."}, "notes": ["The bands, and so the gap, were made self-consistent with spin–orbit coupling, with no atom moved.", "Coordinates of k are in the reciprocal axes of the conventional cell.", "The remaining notes are on the crystal's structure and ground state.", "The gap in r²SCAN is typically 20 to 30% too narrow, by our tests."], "values": {"r²SCAN_gap_without_the_coupling_eV": 1.63, "r²SCAN_gap_with_the_coupling_eV": 1.62, "valence_top_at": "near k = (0.01, 0, 0.21)", "conduction_bottom_at": "near k = (0.5, 0.1, 0.07)", "valence_spin_splitting_meV": 0, "conduction_spin_splitting_meV": 10}, "measured": ["Measured on CdP2 (P43212): band gap 2.02 eV (single crystal, 293 K).", "Measured on CdP2 (P43212): band gap 2.06 eV (single crystal, 300 K).", "Measured on CdP2 (phase not stated): band gap 2.02 eV."], "structure": {"cell": {"a": 9.932, "b": 5.434, "c": 5.202}, "sites": [["Cd", "4a", 0.1521, 0.101, 0], ["P", "4a", 0.0065, 0.7259, 0.1488], ["P", "4a", 0.1201, 0.441, 0.3456]], "relaxed_in": "r²SCAN", "starting_structure": "a measured one from the Crystallography Open Database"}, "ground_state": {"method": "r²SCAN", "program": "dft", "energy_above_hull_meV_per_atom": 0, "magnetic_order": "none"}, "notes_on_the_results": {"notes": ["Without the coupling, neither edge is a threefold level that lies clear of the other bands, so no split-off energy is given.", "Spins at the valence edge: the band's two branches lie within 1 meV of each other. The edge is a valley away from the k-points at which time reversal makes them meet, so it has no Rashba coefficient.", "Spins at the conduction edge: the band's two branches lie 10 meV apart. The edge lies 0.144 Å⁻¹ from the zone-boundary point k = (0.5, 0, 0), where time reversal makes them meet, and 75 meV lower than the band there. That is more than the splitting, so the edge has been moved by something else, and no Rashba coefficient describes it. Close to that point the band's branches part by 2αk, with α of 0.16 eV Å along [1 0 0] and next to nothing across it, which doesn't count as the edge's."]}, "run_times": {"this_property": ["r²SCAN+SOC single point with band energies (12 atoms, 36 k-points, with a search for the band edges): 8.9 min on 16 vCPUs (Intel Xeon)."]}}